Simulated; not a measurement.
{"formula": "MnTeS", "space_group": "P3m1", "property": "relaxed structure and formation energy", "method": {"name": "r²SCAN+rVV10", "program": "dft", "known_error": "On layered crystals in our tests, it missed measured formation enthalpies by 0.08 eV per atom and volumes by 1.9% on average. Its competing phases and elements may have used any of our builds. Put on one zero, their energies agreed within 0.13 meV per atom in nine of ten, but about one magnetic run in fifty ended in another state."}, "notes": ["A learned potential took the relaxation's first steps, and DFT finished it. No distortion of lower symmetry was looked for, except any that an order of spins or orbitals brings, so the crystal may be unstable against one.", "The values with spin–orbit coupling rest on a further run, with no atom moved and the spins started along c. All the others leave it out.", "The hull is built from a list of measured and predicted phases of these elements, in the same method. Most of those were relaxed by a learned potential and then loosely by DFT, which in a few left the potential's cell as it was.", "In our tests the cohesive energies of 22 transition metals missed by 0.4 eV per atom on average, and a compound carries its elements' errors in proportion.", "The states at the Fermi level are averaged over about 0.1 eV.", "Without a U, r²SCAN+rVV10 can turn an insulating sulfide or selenide with moments into a metal, as r²SCAN did GaV₄S₈ in our tests, though most such metals had no gap in HSE06 either.", "r²SCAN+rVV10 can give a metal moments that are too large, or that the real one lacks, and can choose the wrong order.", "r²SCAN's large moments on Mn made several metals' volumes over 5% too large in our tests."], "values": {"formation_energy_eV_per_atom": -0.582, "energy_above_hull_meV_per_atom": 153, "cohesive_energy_eV_per_atom": 3.6, "band_gap_eV": 0.0, "states_at_fermi_level_per_eV_per_atom": 0.36, "unenhanced_sommerfeld_coefficient_mJ_per_K2_per_mol_of_atoms": 0.84, "density_g_per_cm3": 5.44, "volume_Å3_per_atom": 21.84, "magnetic_order": "ferromagnetic", "kind_of_order_is_decided_in_this_method": true, "net_moment_μB_per_formula_unit": 3.09, "formation_energy_with_spin_orbit_eV_per_atom": -0.584, "band_gap_with_spin_orbit_eV": 0.0, "states_at_fermi_level_with_spin_orbit_per_eV_per_atom": 0.34, "dimensions_of_bonding": 2, "is_polar": true, "nearest_neighbours_Å": {"Mn–S": 2.38, "Mn–Te": 2.69}, "neighbours": {"Mn": "3 S at 2.38 Å and 3 Te at 2.69 Å [MnS₃Te₃ octahedron, angles 84 to 99°]", "Te": "3 Mn at 2.69 Å", "S": "3 Mn at 2.38 Å"}, "shortest_distances_of_other_pairs_Å": {"Mn–Mn": 3.62}, "lowest_mixture_of_other_formulas": [{"formula": "MnS", "space_group": "F-43m", "share_of_atoms": 0.667, "formation_energy_eV_per_atom": -1.103, "structure_is_from": "the Materials Project"}, {"formula": "Te", "share_of_atoms": 0.333}], "energy_above_that_mixture_meV_per_atom": 153}, "structure": {"cell": {"a": 3.62, "c": 5.772}, "sites": [["Mn", "1a", 0, 0, 0], ["Te", "1b", "1/3", "2/3", 0.2944], ["S", "1c", "2/3", "1/3", 0.8017]], "relaxed_in": "r²SCAN+rVV10", "before_relaxation": {"source": "a calculated one from the Alexandria database", "space_group": "P3m1", "cell": {"a": 3.56, "c": 6.309}, "sites": [["Mn", "1a", 0, 0, 0], ["Te", "1b", "1/3", "2/3", 0.2778], ["S", "1c", "2/3", "1/3", 0.8194]]}}, "notes_on_the_results": {"notes": ["Through its 3 Te and 3 S, Mn shares edges with 6 Mn.", "The strongest bonds, judged by their lengths, form layers, and the shortest contact between those is Te–S at 3.60 Å.", "The formation energy is relative to antiferromagnetic δ-Mn (lower in r²SCAN+rVV10 than its usual form), trigonal Te and orthorhombic S₈.", "Another structure of this formula, one built by analogy with a form of ReTeS, in space group F-43m, lies 38 meV per atom below the crystal. That structure has a formation energy of −0.620 eV per atom and 22.4 Å³ per atom, and is listed with 12 atoms in its primitive cell. On its own mesh of k-points, that structure's gap is 0.1 eV in r²SCAN+rVV10 (a full calculation may find another magnetic order, and a gap that differs by about 1 eV).", "The MnS in the mixture lies 13 meV per atom below its usual form, which is in space group Fm-3m (COD 9008675)."]}, "run_times": {"relaxation_and_ground_state": ["The learned potential PET-OMat, first guess at the structure, which DFT may not use (3 atoms): 9 s on 4 vCPUs (Intel Xeon).", "r²SCAN+rVV10 single point, 5 runs (spin-polarised): from 7 s (3 atoms, 196 k-points) to 12 s (6 atoms, 288 k-points, light settings) on 4 vCPUs (Intel Xeon), summing to 49 s.", "r²SCAN+rVV10 single point, 7 runs (spin-polarised, light settings): from 7 s (6 atoms, 288 k-points) to 13 s (12 atoms, 144 k-points) on 16 vCPUs (Intel Xeon), summing to 60 s.", "r²SCAN+rVV10 relaxation, 8 runs (spin-polarised): from 8 s (6 atoms, 400 k-points, 7 steps) to 38 s (12 atoms, 900 k-points, 4 steps) on 16 vCPUs, summing to 2.6 min.", "r²SCAN+rVV10 single point with band energies (3 atoms, 3,600 k-points, bands at 348 k-points, spin-polarised): 23 s on 16 vCPUs (Intel Xeon).", "r²SCAN+rVV10 single point with density of states (3 atoms, 2,430 k-points, spin-polarised): 17 s on 16 vCPUs (Intel Xeon).", "r²SCAN+rVV10+SOC single point with density of states (3 atoms, 2,430 k-points): 29 s on 16 vCPUs (Intel Xeon).", "Together these used 80 vCPU-minutes."]}}